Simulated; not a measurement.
{"property": "XPS core-level shifts at a defect", "host": "α-quartz SiO₂", "formula": "SiO2", "space_group": "P3_221", "defect": "F on a site of O next to P on a site of Si", "symbol": "F_O–P_Si(-2)", "charge": -2, "series": ["Core-level shifts of F in α-quartz SiO₂", "Core-level shifts of P in α-quartz SiO₂", "Core-level shifts of the host's atoms around a guest on a site of O next to P on a site of Si in α-quartz SiO₂"], "method": "Every value is calculated by DFT, and not measured, in the plane-wave PAW program VASP 6.6.1. The cell has 144 sites, on a lattice from r²SCAN in our DFT code, with one mean-value k-point, a cutoff of 410 eV and the PAW files F, O, P_GW and Si_GW. The start is the lowest state of this charge in an earlier search of many sites, shapes and spins, in r²SCAN and HSE06. Its relaxation is in the meta-GGA r²SCAN, as a closed shell. That state's bonds, charges and core levels are used to choose at most three atoms, within 5.5 Å of the defect. On that structure, r²SCAN, the screened hybrid HSE06 and the GGA PBEsol give each one's binding energy as the difference of two total energies (ΔSCF), without and with a whole core hole. Its electron leaves the cell, the valence electrons relax, and the atoms and the other core electrons are held. The hole has no spin, and there is no spin–orbit coupling. Such an energy holds a constant of the PAW file, so only its shift is given, from a reference in the same supercell. Our own code aligns each cell with the perfect one by its far atoms' core levels, and takes out the potential of a charged defect's images, as Kumagai and Oba's point charges (Phys. Rev. B 89, 195205) in the crystal's calculated static permittivity. Bader charges are from critic2, with the smooth valence density summed in the whole density's basins, so they can differ from all-electron ones. The warm-ups start from neutral atoms' density, which in a charged cell draws a harmless warning from VASP's mixer (BRMIX).", "definitions": "A positive shift is to a higher binding energy. It's that between two peaks of one sample, with one Fermi level, in the limit of few defects. A defect that moves the Fermi level also moves all the peaks together, which isn't counted. A charged defect's own potential is counted, with no screening by free carriers or by a nearby defect of the other sign. The initial-state part is from the Kohn–Sham core level in the ground state, and the screening part is the rest, which is negative where the electrons screen the hole better than at the reference. The final state is the one that an SCF with a closed shell reached, and there are no satellites, widths or intensities. Few atoms lie beside a dilute defect, so a shift doesn't show that its peak could be seen. A small v is a vacancy.", "lab_check": "This method missed its lab check, whose mark was a mean miss of 25%. On 36 shifts of a host's atom with one or two known bonds changed, r²SCAN's mean miss was 0.63 eV, or 56% of the measured shifts' mean size (59% in HSE06 and 52% in PBEsol). Of the 34 that were measured at 0.3 eV or more, it gave 33 the right sign and 1 almost no shift, but it gave the smaller shift of Si–H in silicon the wrong sign. All are lines of O, C, Si, Ge or As, so no metal's line was checked, and none was measured at a lone defect in a bulk crystal. They are of the same bond at a surface, at an interface or in a film, where its strain, screening and charge differ. Our shift was too large in 13 of the 14 where our defect was charged (mostly O–H), and too small in 15 of the 22 where it was neutral. On 6 shifts between two forms of a guest, mostly in heavily doped or implanted samples, r²SCAN's mean miss was 2.55 eV (89%), with every sign right. Most of that miss is from two shifts in SiO₂ between forms of opposite charge, which it made about 2.5 times too large.", "known_error": "In our tests in r²SCAN, a cell about twice as large moved 35 shifts at 16 charged defects by a mean 0.02 eV (1.5% of their mean size) and at most 0.08, and 12 shifts at 6 neutral ones by a mean 0.04 eV (6%) and at most 0.15, at a deep defect in silicon. A cutoff of 600 eV with harder PAW files for the light elements moved 20 shifts by a mean 0.01 eV (0.7%). Like atoms' core levels in the perfect cells differ by up to 0.04 eV, and mostly by under 0.01, so a shift of under 0.1 eV means little. Searching 61 defects again, with three times the random moves, found a lower state at 7 of their 183 stable charges (4%).", "notes": ["In our tests on a few gas molecules, the frozen core of this PAW file for P made P 2p shifts about 8% larger than all-electron ΔSCF's in PySCF.", "In our tests on a few gas molecules, the frozen core of this PAW file for Si made Si 2p shifts about 10% larger than all-electron ΔSCF's in PySCF with bonds to F or Cl, and about 20% with bonds to O."], "lines": [{"line": "F 1s", "atom": "F2", "which": "the defect's own F", "neighbours_in_r²SCAN": "1 Si at 1.71 Å", "Bader_charge_in_r²SCAN_e": -0.88, "against": "the line of F_O(+1) in the same crystal", "shift_eV": {"r²SCAN": -7.72, "HSE06": -7.77, "PBEsol": -7.51}, "agreement_between_methods": "The three methods agree on the sign. They span 0.26 eV, or 3% of their mean size.", "parts_in_r²SCAN_eV": {"initial_state": -7.27, "screening": -0.45}, "alignment_and_images_included_in_r²SCAN_eV": -2.07, "reference_sites_in_r²SCAN": [{"neighbours": "2 Si at 1.74 to 1.77 Å", "Bader_charge_e": -0.88}]}, {"line": "P 2p", "atom": "P3", "which": "the defect's own P", "neighbours_in_r²SCAN": "2 O at 1.67 Å and 1 Si at 2.44 Å", "Bader_charge_in_r²SCAN_e": 1.15, "against": "the line of P_Si(+1) in the same crystal", "shift_eV": {"r²SCAN": -7.38, "HSE06": -7.38, "PBEsol": -6.93}, "agreement_between_methods": "The three methods agree on the sign. They span 0.45 eV, or 6% of their mean size.", "parts_in_r²SCAN_eV": {"initial_state": -6.72, "screening": -0.66}, "alignment_and_images_included_in_r²SCAN_eV": -2.1, "reference_sites_in_r²SCAN": [{"neighbours": "4 O at 1.53 Å", "Bader_charge_e": 3.82}]}, {"line": "Si 2p", "atom": "Si4", "which": "the Si whose bonds the defect changes most, or one of several such, which is on or near a site of its own, 1.2 Å from the nearest part of the defect", "neighbours_in_r²SCAN": "3 O at 1.67 to 1.72 Å, 1 F at 1.71 Å and 1 P at 2.44 Å", "Bader_charge_in_r²SCAN_e": 2.9, "against": "the line of Si in the perfect crystal", "shift_eV": {"r²SCAN": -2.7, "HSE06": -2.66, "PBEsol": -2.65}, "agreement_between_methods": "The three methods agree on the sign. They span 0.05 eV, or 2% of their mean size.", "parts_in_r²SCAN_eV": {"initial_state": -1.91, "screening": -0.79}, "alignment_and_images_included_in_r²SCAN_eV": -1.33, "reference_sites_in_r²SCAN": [{"neighbours": "4 O at 1.61 to 1.62 Å", "Bader_charge_e": 3.23}]}], "structure_in_r²SCAN": {"shape": "One O lies between the sites, with 2 Si at 1.61 to 1.81 Å. One F lies between the sites, with 1 Si at 1.71 Å. One P lies on a 4-fold site of Si, with 2 O at 1.67 Å and 1 Si at 2.44 Å. A 2-fold site of O is empty, 3.80 Å from the O, 1.54 Å from the F and 1.36 Å from the P. A 2-fold site of O is empty, 1.53 Å from the O, 3.21 Å from the F and 1.74 Å from the P. The two empty sites are 2.62 Å apart. Of the host's other atoms, these have drawn together: Si–Si from 3.06 to 2.50 Å.", "largest_force_eV_per_Å": 0.02, "triplet_above_the_closed_shell_at_this_structure_and_k_point_eV": 2.83, "nearest_and_most_shifted_atoms": {"columns": "atom, x, y and z (Å from the defect's middle), Bader charge (e), and initial-state shift (eV; F 1s, O 1s, P 2p and Si 2p) from its own site in the perfect crystal, or for one of the defect's own atoms from its reference", "rows": ["O1 2.138 0.926 -0.356 -1.60 -3.04", "F2 -0.668 -1.870 0.616 -0.88 -7.27", "P3 -0.860 0.728 0.022 +1.15 -6.72", "Si4 -1.906 -0.984 1.402 +2.90 -1.91", "Si5 2.101 1.292 -1.925 +3.18 -2.06", "O6 -2.005 1.412 -0.980 -1.58 -1.43", "O7 -0.804 1.988 1.118 -1.57 -1.40", "Si8 3.941 0.994 -0.252 +3.22 -1.70", "O9 3.729 1.517 -1.906 -1.61 -2.46", "O10 -3.081 -2.004 0.787 -1.61 -1.99", "O11 -1.364 -1.610 2.890 -1.61 -2.04", "O12 3.929 -0.436 0.633 -1.60 -2.27", "O13 -3.036 0.071 2.153 -1.61 -2.39", "O14 1.719 0.119 -3.017 -1.62 -1.40", "O15 1.217 2.568 -2.429 -1.62 -1.23", "O16 4.019 2.215 0.878 -1.61 -1.91", "O17 5.628 0.833 -0.581 -1.60 -2.32"]}, "references": {"F_O(+1)": "One F lies on a 2-fold site of O, with 2 Si at 1.74 to 1.77 Å.", "P_Si(+1)": "One P lies on a 4-fold site of Si, with 4 O at 1.53 Å."}, "primitive_cell_Å": ["4.9192 0.0000 0.0000", "-2.4596 4.2602 0.0000", "0.0000 0.0000 5.4160"], "supercell_matrix": [[-2, 1, 0], [-2, -3, 0], [2, 1, 2]], "nearest_image_Å": 13}, "run_times": ["r²SCAN relaxation in VASP, with core levels and a triplet's single point, 2 runs (144 atoms): 825 to 1,418 s each on 16 vCPUs (AMD EPYC).", "r²SCAN relaxation of the perfect cell in VASP, with core levels and Bader charges (144 atoms): 271 s on 16 vCPUs (Intel Xeon).", "r²SCAN relaxation in VASP, with core levels, a triplet's single point and Bader charges (144 atoms): 1,030 s on 16 vCPUs (AMD EPYC).", "r²SCAN single point in VASP, and its Bader charges in critic2, 4 runs (144 atoms): 191 to 241 s each on 16 vCPUs (AMD EPYC, Intel Xeon).", "r²SCAN single points without a core hole and with each, in VASP, from a semilocal warm-up, 5 runs (144 atoms): 193 to 535 s each on 16 vCPUs (AMD EPYC, Intel Xeon).", "HSE06 single point without a core hole, in VASP, from a semilocal warm-up, 4 runs (144 atoms): 470 to 662 s each on 16 vCPUs (AMD EPYC).", "HSE06 single point with a core hole, in VASP, from a semilocal warm-up, 7 runs (144 atoms): 718 to 1,130 s each on 16 vCPUs (AMD EPYC, Intel Xeon).", "PBEsol single points without a core hole and with each, in VASP, from a semilocal warm-up, 5 runs (144 atoms): 118 to 498 s each on 16 vCPUs (AMD EPYC).", "PBEsol single point without a core hole, in VASP, from a semilocal warm-up (144 atoms): 74 s on 16 vCPUs (Intel Xeon)."]}